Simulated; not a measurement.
{"formula": "Y6Se2S3", "space_group": "R-3m", "property": "plasma frequency and Fermi velocity", "method": {"name": "r²SCAN", "program": "The DFT code and BoltzTraP2 26.3.1", "known_error": "In our tests on 28 metals, its plasma frequencies missed the measured ones by 13% in the median and were mostly too high, most of all in the magnets Fe and FeSn, at 1.7 and 2.6 times the measured."}, "notes": ["BoltzTraP2 interpolated the bands from 1943 irreducible k-points. The sums over the Fermi surface are at 300 K, without spin–orbit coupling. The plasma frequency is Drude's, unscreened. All electrons are taken to have one mean free path λ, which isn't calculated. Correlations that make electrons heavier are left out.", "These are the figures of the magnetic order that is given, and can change much with that order.", "The remaining notes are on the crystal's structure and ground state.", "r²SCAN can give a metal moments that are too large, or that the real one lacks, and can choose the wrong order."], "caution": "The crystal's structure or ground state is in some doubt; see the notes after the results.", "structure": {"cell": {"a": 3.916, "c": 58.551}, "sites": [["Y", "6c", 0, 0, 0.0812], ["Y", "6c", 0, 0, 0.1906], ["Y", "6c", 0, 0, 0.3609], ["Se", "6c", 0, 0, 0.4447], ["S", "3a", 0, 0, 0], ["S", "6c", 0, 0, 0.2788]], "relaxed_in": "r²SCAN", "starting_structure": "a calculated one from the Alexandria database"}, "values": {"plasma_frequency_eV": 3.5, "rms_fermi_velocity_1e5_m_per_s": 4.68, "resistivity_times_mean_free_path_1e-16_ohm_m2": 20.5, "lowest_plasma_frequency_eV": 2.81, "highest_plasma_frequency_eV": 3.8, "resistivity_times_mean_free_path_along_best_axis_1e-16_ohm_m2": 18.1, "resistivity_times_mean_free_path_along_worst_axis_1e-16_ohm_m2": 27.6, "spin_polarisation_of_current_percent": 2}, "ground_state": {"method": "r²SCAN", "program": "dft", "energy_above_hull_meV_per_atom": 11, "magnetic_order": "ferromagnetic", "kind_of_order_is_decided_in_this_method": false}, "notes_on_the_results": {"notes": ["The plasma frequency is 3.80 eV in the ab plane and 2.81 along c, with a root mean square of 3.50.", "The resistivity times λ is 18.1 × 10⁻¹⁶ Ω m² in the ab plane and 27.6 along c, with a harmonic mean of 20.5.", "The mean plasma frequency is 2.50 eV for the majority spin and 2.45 eV for the minority spin, which add in squares. In these sums the two spins have 0.22 and 0.29 states per eV and atom, with root-mean-square velocities of 5.09 and 4.34 × 10⁵ m/s. With one relaxation time, the current's spin polarisation is 2%, in favour of the majority spin.", "The remaining notes are on the crystal's structure and ground state.", "The magnetic order is undecided, since the lowest states are too close to rank with confidence."]}, "run_times": {"this_property": ["r²SCAN single point with band energies, 10 runs (11 atoms, 784 k-points, spin-polarised): from 34 s (bands at 40 k-points) to 1.7 min (bands at 972 k-points) on 16 vCPUs, summing to 11 min.", "BoltzTraP2, band interpolation and Boltzmann transport, 5 runs (11 atoms, 13 bands): from 6 s (40 irreducible k-points) to 33 s (1,943 irreducible k-points) on 4 vCPUs (AMD EPYC), summing to 62 s.", "Together these used 3.0 vCPU-hours."]}}